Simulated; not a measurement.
{"fragment": "CCC", "formula": "C3", "covered_by": "O*, 20 in the cell, or 14.8 a nm²", "face": "Ru(10-15)", "about": "Part of a network of reactions for the thermal atomic layer deposition of Ru on itself. The slab was cut from the crystal at rev-vdW-DF2's lattice (a = 2.711, c = 4.276 Å), and is 7.2 Å thick, with its lowest 50% of atoms held. It has narrow (0001) terraces, between steps of both close-packed sorts. In rev-vdW-DF2's tests of this slab with Cl, CO and an adatom, a finer k-mesh than the energies' moved an energy of adsorption by up to 0.01 eV (0.6%), a wider cell (where the site was the same) by 0.01 eV (0.6%), and more held layers by 0.13 eV (7.0%), where the percentages are of those energies' mean size.", "method": "Plane-wave PAW DFT in our DFT code. rev-vdW-DF2 made the structures and vibrations, from starts that learned potentials proposed, and r²SCAN+rVV10, optB88-vdW and RPBE are single points on those structures. optB88-vdW is close kin to rev-vdW-DF2, so their agreement shows little. RPBE has no dispersion, so it binds large fragments too weakly, to the slab and to each other. A star marks what is adsorbed. Energies are electronic, with no zero-point energy unless they say so. PET-MAD ran with D3 dispersion. The slab is Ru80, with its lowest 40 atoms held, in a cell of 1.35 nm² by 22.5 Å, with a dipole correction. Its k-mesh is 2×2 shifted for structures and 3×3 for energies, which are extrapolated from a Gaussian smearing of 0.2 eV. Each energy had a search for lower electronic states. rev-vdW-DF2's also tested for a magnet, and the other methods have spin only where it found one. In a bond or a structure the slab's atoms are marked (s) and the layer's (l), and z is from the slab's highest atom under the layer alone. Atoms count as bonded within 1.22 times the sum of their covalent radii plus 0.1 Å, and hollows of different stacking aren't told apart. Wavenumbers are with the slab held still, so by the reduced mass the stretch of a bond to one of its atoms is too low, by up to about half where that atom is much the lighter. The layer is held still too, so the stretch of a heavy atom's bond to one of its light atoms can be several times too low. The layer's copies are spectators, and whatever the equation names is added to them. Every structure has that same count, which stay whole on the slab but are arranged anew, and its energy is taken against the layer alone, as its own search arranged it, which needn't be the lowest way. What is added can squeeze the spectators into the rest of a small cell, which can cost more than on a wide face at this coverage. Only a metal atom that is added, bare or in a complex, may bond to spectators, and not if one of its ligands is their like. Any other bond to one counts as another species, and so as another step. Whether such a layer would form, or last at a process's temperature, isn't tested here.", "the_layer_alone_in_rev-vdW-DF2": {"copies_by_their_bonds": {"O to 3 Ru": 14, "O to 2 Ru": 6}}, "known_errors": ["Against 9 binding energies of H, O and small molecules on Ru, Rh and Ir, derived from measurements, the mean absolute error was 0.33 eV (29% of the mean size) in rev-vdW-DF2, 0.49 (43%) in r²SCAN+rVV10, 0.33 (29%) in optB88-vdW and 0.29 (25%) in RPBE. In rev-vdW-DF2, all of them were too strong. RPBE's error is mostly that of NH₃ and two alkanes, which it binds too weakly or not at all. In rev-vdW-DF2, 7 differences between them of over 0.2 eV (0.61 on average) were 25% off, and 100% had the right sign. So rev-vdW-DF2 missed our pass mark (0.2 eV and 25%, with differences under 50% off and 85% right in sign). Trends between faces are barely tested. No measured case had a halogen, a precursor or a large ligand, or was on Mo or a compound.", "No measured case had B, Si, P, a bare cluster or a C–C scission, and the error in an energy of formation grows with each atom.", "That check is of clean faces. Among spectators only two values were checked, water's binding among O on Ru and CO's barrier to burning among O on Rh (with 0.44 of a layer, against the measured 0.5), and the mean absolute error was 0.18 eV (20% of the mean size) in rev-vdW-DF2, 0.33 (37%) in r²SCAN+rVV10, 0.18 (21%) in optB88-vdW and 0.27 (30%) in RPBE. These are too few for a pass.", "A lower arrangement may exist. A fragment that is no step's reactant has seldom had such a start.", "Of 161 random states and tops on covered faces, a search twice as long from another seed found one lower by over 0.1 eV for 29 (18%), by 1.12 eV at most, and only a higher one for 25. It found one for 1 of the 2 that had none.", "In 14 random cases with no spin in the narrower cells, VASP's r²SCAN+rVV10 gave the saddles' heights over their two ends within 0.008 eV of this program's on average (1.0% of their mean size), and 0.04 eV at worst."], "search": "The learned potential PET-MAD relaxed 64 starts, and then 32 changes to the lowest. Some were set aside, as a spectator rose out of contact with the slab (14 starts); it bonded to a spectator (10 starts); it left the surface (1 start); two spectators came within bonding distance (1 start). Another learned potential relaxed the lowest again. DFT relaxed 6 of the proposed structures. The given state is from one that was taken from the path of a step.", "reaction": "3 CH4(g) → CCC* + 6 H2(g)", "its_energy_eV": {"covered": {"rev-vdW-DF2": 7.54, "r²SCAN+rVV10": 8.09, "optB88-vdW": 7.26, "RPBE": 8.27, "range": "1.01 eV, 13% of their mean size (0.83 eV without RPBE)", "signs": "agree"}, "clean": {"rev-vdW-DF2": 3.87, "r²SCAN+rVV10": 4.27, "optB88-vdW": 4.01, "RPBE": 4.9}}, "rise_from_the_clean_face_eV": {"rev-vdW-DF2": 3.68, "r²SCAN+rVV10": 3.83, "optB88-vdW": 3.25, "RPBE": 3.37, "range": "0.58 eV, 16% of their mean size (0.58 eV without RPBE)", "signs": "agree"}, "in_rev-vdW-DF2": {"bonded": "C to 3 Ru; C to 2 Ru; C to 4 Ru", "bonded_on_the_clean_face": "C to 3 Ru (×2); C to 2 Ru", "bonds_to_the_slab_Å": {"C1–Ru(s)": [2.01, 2.08, 2.15], "C2–Ru(s)": [2.02, 2.21], "C3–Ru(s)": [2.12, 2.18, 2.18, 2.19]}, "own_bonds_Å": {"C1–C2": 1.4, "C2–C3": 1.43}, "bader_charge_e": -1.12, "bader_charges_e": {"C1": -0.44, "C2": -0.22, "C3": -0.46}, "work_function_eV": {"the_layer_alone": 6.89, "with_it": 6.77}, "wavenumbers_cm-1": "296 374 414 417 465 509 658 1009 1248", "to_the_nearest_spectators_Å": ["C3–O(l) 2.84", "C3–O(l) 2.89", "C1–O(l) 2.89"], "structure_Å": "C1 0.00 0.00 -0.26; C2 -0.09 1.31 0.24; C3 -0.73 2.50 -0.21; Ru(s) -0.57 1.25 -1.91; Ru(s) -0.32 -1.40 -1.76; Ru(s) 1.78 -0.92 -0.12; Ru(s) 1.70 1.46 1.19; Ru(s) -0.89 3.95 -1.83; Ru(s) -2.81 2.38 -0.83; Ru(s) 1.10 3.70 -0.04; O(l) -2.99 0.94 0.54; O(l) -1.46 5.28 -0.46; O(l) -0.59 -2.82 -0.41"}, "notes_on_the_results": {"doubts": ["CCC*, with the layer, moves an atom of the slab by about 1.68 Å, so it doesn't simply lie on the face as that was cut."]}, "run_times": ["a search for a fragment's layers with the learned potential PET-MAD (112 atoms): 3,385 s on 16 vCPUs (AMD EPYC).", "anneals by molecular dynamics, and relaxations with a learned potential, and not DFT (100 atoms): 160 s on one shared H100.", "relaxations with a learned potential, and not DFT, 2 runs (100 to 103 atoms): 1 to 2 s each on one shared H100.", "rev-vdW-DF2 relaxation of a slab in our DFT code, 11 runs (100 to 103 atoms): 105 to 701 s each on 16 vCPUs (AMD EPYC, Intel Xeon).", "rev-vdW-DF2 single point on a slab in our DFT code, with a search for lower electronic states, 3 runs (100 to 103 atoms): 35 to 959 s each on 16 vCPUs (AMD EPYC, Intel Xeon).", "a search for a fragment's poses with the learned potential PET-MAD (83 atoms): 281 s on 16 vCPUs (AMD EPYC).", "a search for a fragment's poses among spectators with the learned potential PET-MAD (103 atoms): 450 s on 16 vCPUs (AMD EPYC).", "r²SCAN+rVV10 single point on a slab in our DFT code, with a search for lower electronic states, 2 runs (100 to 103 atoms): 363 to 378 s each on 16 vCPUs (AMD EPYC).", "optB88-vdW single point on a slab in our DFT code, with a search for lower electronic states, 2 runs (100 to 103 atoms): 109 to 151 s each on 16 vCPUs (AMD EPYC).", "RPBE single point on a slab in our DFT code, with a search for lower electronic states, 2 runs (100 to 103 atoms): 96 to 108 s each on 16 vCPUs (AMD EPYC).", "rev-vdW-DF2 force constants of an adsorbate by finite differences in our DFT code (103 atoms): 568 s on 16 vCPUs (Intel Xeon)."]}